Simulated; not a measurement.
{"formula": "RhAu3Zn7", "space_group": "Cmcm", "property": "electric field gradients and quadrupole couplings", "method": {"name": "r²SCAN", "program": "dft", "known_error": "These runs use's own PAW data, which differ from the ground state's."}, "notes": ["The gradients are for atoms at rest. Vzz is the tensor's principal value of largest size. A coupling is the size of eQVzz/h, for the isotope's tabulated quadrupole moment Q (Stone, IAEA, INDC(NDS)-0833, 2021). A site's number counts its element's sites in the structure's order.", "Spin–orbit coupling is left out, which can move the gradients at and beside Au. In our tests it moved some heavy elements' by next to nothing, and Bi's in Bi₂Se₃ by over half.", "At Rh, Zn1, Zn2, Zn3 and Zn4, a coarser mesh of k-points may change the gradient by up to a quarter, or by 0.04 × 10²¹ V/m² where it is small."], "caution": "Some of these results are doubtful; see the notes after them.", "values": {"sites": {"Rh": {"Vzz_1e21_V_per_m2": -9.21, "asymmetry": 0.44}, "Au1": {"Vzz_1e21_V_per_m2": 6.61, "asymmetry": 0.85, "Vzz_axis": "along c", "isotope": "197Au", "quadrupole_coupling_size_MHz": 87.5, "highest_NQR_line_MHz": 48.7}, "Au2": {"Vzz_1e21_V_per_m2": -9.31, "asymmetry": 0.98, "isotope": "197Au", "quadrupole_coupling_size_MHz": 123, "highest_NQR_line_MHz": 70.7}, "Zn1": {"Vzz_1e21_V_per_m2": 2.98, "asymmetry": 0.47, "isotope": "67Zn", "quadrupole_coupling_size_MHz": 8.8, "highest_NQR_line_MHz": 2.54}, "Zn2": {"Vzz_1e21_V_per_m2": -3.18, "asymmetry": 0.64, "isotope": "67Zn", "quadrupole_coupling_size_MHz": 9.39, "highest_NQR_line_MHz": 2.64}, "Zn3": {"Vzz_1e21_V_per_m2": -2.89, "asymmetry": 1.0, "isotope": "67Zn", "quadrupole_coupling_size_MHz": 8.52, "highest_NQR_line_MHz": 2.25}, "Zn4": {"Vzz_1e21_V_per_m2": 6.12, "asymmetry": 0.93, "isotope": "67Zn", "quadrupole_coupling_size_MHz": 18.1, "highest_NQR_line_MHz": 4.83}}}, "structure": {"cell": {"a": 2.854, "b": 21.483, "c": 11.011}, "sites": [["Rh", "4c", 0, 0.091, 0.25], ["Au", "4c", 0, 0.2371, 0.25], ["Au", "8f", 0, 0.0843, 0.5614], ["Zn", "4c", 0, 0.3712, 0.25], ["Zn", "8f", 0, 0.2104, 0.5718], ["Zn", "8f", 0, 0.3448, 0.6037], ["Zn", "8f", 0, 0.4834, 0.6245]], "relaxed_in": "r²SCAN", "starting_structure": "a calculated one from the Alexandria database"}, "ground_state": {"method": "r²SCAN", "program": "dft", "energy_above_hull_meV_per_atom": 65, "magnetic_order": "none"}, "notes_on_the_results": {"notes": ["At Au1, a coarser mesh of k-points changes the gradient by 6%.", "By Löwdin's projections in the DFT code, Au1's d orbitals hold 9.77 electrons, and dxy + dx²−y² − (dxz + dyz)/2 − dz² is −0.01, with z along the axis of Vzz; Au2's d orbitals hold 9.78 electrons, and dxy + dx²−y² − (dxz + dyz)/2 − dz² is +0.01, with z along the axis of Vzz. These counts move charge from anions to cations, so they compare only between sites with like neighbours, and to about 0.03 electron. A positive imbalance makes Vzz more positive, but uneven p orbitals, which aren't counted, often outweigh it.", "The gradient at Au1 and Au2 is less sure than the known error says. Those of linear gold(I) were 11 to 38% too small, and those of square-planar gold(III) up to 1.9 mm/s off, most of all where the measured one is near zero.", "Where the asymmetry is near 1, Vzz's sign and axis say little."]}, "run_times": {"this_property": ["r²SCAN single point with electric field gradients (22 atoms, 750 k-points): 88 s on 16 vCPUs (Intel Xeon).", "r²SCAN single point with electric field gradients on a coarser k-mesh as a check (22 atoms, 320 k-points): 49 s on 4 vCPUs (Intel Xeon).", "r²SCAN single point (22 atoms, 320 k-points): 67 s on 16 vCPUs (Intel Xeon).", "Together these used 45 vCPU-minutes."]}}